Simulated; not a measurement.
{"formula": "La4SiSb", "space_group": "C2/c", "property": "a calculation that gave no result", "of": {"calculation": "the spins' linear response", "settings": {"transition": "Curie", "functional": "r2SCAN"}}, "method": {"name": "the spins' linear response, for the crystal as relaxed in r²SCAN", "program": "dft"}, "caution": "The crystal's structure or ground state is in some doubt; see the notes after the results.", "structure": {"cell": {"a": 8.974, "b": 14.489, "c": 6.284, "beta": 112.33}, "sites": [["La", "8f", 0.1031, 0.1827, 0.0633], ["La", "8f", 0.2017, 0.4216, 0.3467], ["Si", "4e", 0, 0.9989, 0.25], ["Sb", "4e", 0, 0.6199, 0.25]], "relaxed_in": "r²SCAN", "starting_structure": "a calculated one from the Alexandria database"}, "ground_state": {"method": "r²SCAN", "program": "dft", "energy_above_hull_meV_per_atom": 93, "magnetic_order": "ferromagnetic", "kind_of_order_is_decided_in_this_method": false}, "notes_on_the_results": {"notes": ["The calculation in r²SCAN gave no ordering temperature. The response couldn't be completed, as happens where a moment dies on the finer mesh or the state is unstable, so there are no values.", "The remaining notes are on the crystal's structure and ground state.", "The magnetic order is undecided, since a rougher run with opposed spins, which are slight within the atomic spheres, ended near or below parallel spins and wasn't followed up. DFT often gives a metal weak moments that the real one lacks, so this one's may not be real."]}, "run_times": {"this_calculation": ["r²SCAN single point (12 atoms, 45 k-points, spin-polarised, light settings): 2.6 min on 4 vCPUs (Intel Xeon).", "r²SCAN single point with exchange couplings, stopped by an error (12 atoms, 288 k-points, spin-polarised): 12 min on 16 vCPUs (AMD EPYC).", "Together these used 3.3 vCPU-hours."]}}